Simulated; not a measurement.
{"subject": "A step of wet etching: the Si–Si bond of SiH(OSiH₃)₂–SiH₃, attacked in water by H₂O₂ with HCl, as an oxidant, with 3 further water molecules", "context": "The cluster is a free molecule that stands for one site of silicon's native oxide, with no lattice to hold it. The etchant is met in the SC-2 clean. Clusters and etchants are crossed systematically, so this needn't be a workable etch, and one step's rate isn't a film's etch rate.", "cluster_smiles": "[SiH3]O[SiH:1](O[SiH3])[SiH3:2]", "etchant_smiles": "[OH:3][OH:4].Cl", "numbered_atoms": "1 is the centre, 2 leaves it, and 3 or an atom like it attacks, and parts from 4. Protons on N, O, S and halogens are free to move, so the names are of the starting forms.", "total_charge": 0, "method": {"search": "A learned potential (OrbMol-v2), with a correction for the solvent that we fitted to DFT, searched at random for the complexes, intermediates and saddles, with protons passing directly or by way of the other molecules. It kept only paths on which the named etchant breaks the named bond, though a water may bind the centre too, and which leave the cluster's other bonds whole. So an attack by another of the molecules, on another bond or on a capping group may be faster. Most of that search ran on a quicker network that we taught to copy the potential, which then refined the lowest. All structures are closed shells, so no path by way of radicals, or of the solid's own electrons and holes, was searched.", "structures_and_vibrations": "B3LYP-D4 in PySCF, in a C-PCM continuum of water with SMD's radii (but at least 2 Å for metals), then converged the lowest candidates, followed each saddle downhill to both its ends by relaxations in short steps, and gave the vibrations, by differences of its forces. Its basis is def2-SVP on H to F, and def2-TZVP on heavier atoms without the main groups' f functions, with diffuse functions on N, chalcogens and halogens. Every structure, vibration and energy here is from DFT or beyond. ", "energies": "Final energies are single points by PySCF, in the def2-TZVPD basis with density fitting, in SMD's continuum of water at 25 °C, with SMD18's radii for Br and I and at least 2 Å for each metal. Elements past Kr have def2's scalar-relativistic core potentials, and there is no other relativity, no spin–orbit coupling and no counterpoise correction. The second continuum is C-PCM, with 1.2 times the van der Waals radii (1.32 Å for H, and at least 2.4 Å for metals) and no surface tensions. The values in a vacuum are on the same structures. There most ions with two or more negative charges don't bind their last electrons, which only the basis holds in. CCSD(T) is a composite estimate of its basis limit in a vacuum, with ωB97M-V's solvation energy added: Hartree–Fock in quadruple zeta, MP2's correlation extrapolated from triple and quadruple zeta (both by PySCF), and Psi4's DLPNO-CCSD(T) less its local MP2 in triple zeta, with its normal cut-offs, but for a tight one on pairs and looser ones on triples. The bases are jun-cc-pV(n+d)Z for H, B to F and Al to Cl, cc-pwCVnZ for the d block, and aug-cc-pwCVnZ less its highest diffuse shell for the heavier p block, with core potentials from Cu on. The d block's outer cores and the heavier p block's d shells are correlated, and other cores are frozen. On 14 small reactions of ours, the local approximation was 0.014 eV (0.6% of their mean size) from canonical CCSD(T) on average, and at most 0.04 eV (3%), and bound every complex a little too weakly.", "charges_and_bond_orders": "Charges, Wiberg's bond orders (both in intrinsic atomic orbitals) and frontier levels are ωB97M-V's in SMD. Atoms are numbered by their lines in that point's own structure, and angles are in degrees.", "free_energies": "A free energy adds to each method's energy the zero-point and thermal terms of a rigid rotor and harmonic oscillator, with Grimme's free-rotor entropy for soft modes, at 1 mol/L. Each state is the lowest arrangement that was found for it, with no symmetry number or entropy of conformers, so values are for one bond. Changes of conformer and of hydrogen bonds, the moves of protons away from an intermediate's centre or within the reactants' and products' complexes, and a metal's uptake of water are all taken to be fast.", "barriers_and_rates": "The barrier is the largest rise in free energy along the path, from the separate reactants, their complex, or any intermediate that is reached before that rise's top. B3LYP-D4, with estimated thermal terms, judges which minima off the path are so reached. But where such a minimum seemed deep enough to raise the barrier, and its way in lay within about 30 kJ/mol of that top, ωB97M-V at 25 °C settles it for all methods. Every method's barrier is along the path that is lowest by ωB97M-V, which needn't be its own lowest. Rates are Eyring's, with no tunnelling or recrossing. The continuum is that of pure water at 25 °C at every temperature, which is a rough stand-in for a hot or concentrated bath, and its own entropy is counted in the energy. Bringing molecules together costs a gas's entropy here, so a barrier from the separate reactants probably grows too fast with temperature, by roughly 15 kJ/mol in 100 K, and these rates give no reliable activation energy."}, "known_errors": "These calculations missed their check against measurements, in every method. On 31 measured rates of molecules in water, ωB97M-V's barriers are 13 kJ/mol (17%) off on average, which is over a hundredfold in rate. It orders 49 of 53 clearly different pairs of molecules' rates rightly, but its differences are about as far off as the measured ones are large. Against 19 etch rates of Si, Ge and their compounds, each taken as one site's barrier, it's 27 kJ/mol (30%) off, and orders only 16 of 21 clear pairs rightly, so it doesn't predict selectivities. Its 22 activation energies are 30 kJ/mol (51%) too low on average. No molecule tested an oxidation, fluoride's attack on Si, or any bond of Si or Ge but Si–O, and nothing tested HfO₂, ZrO₂, a low-k film or any III–V compound but AlN. For Si–Si and Si–H bonds, ωB97M-V's barriers are 4 kJ/mol (5%) off on average against five etch rates of silicon, in baths with no oxidant. In our oxidations by peroxides, ωB97M-V is on average 14 kJ/mol (about 12% of the barrier) above CCSD(T) at 100 highest saddles whose O–O is over 1.7 Å, by up to 49, but on average level with it at 292 shorter ones. So a barrier with a long O–O is probably too high, and its choice between two mechanisms with unlike O–O lengths is unreliable. The products' complex is the lowest oxidised form that was found, which may lie further steps beyond the last saddle. In our own tests, three new searches in place of the one, with an earlier and less thorough way of following them up, moved 102 barriers by 4 kJ/mol (6%) on average, 13 of them by over 10, and by at most 26. Converging and vibrating the structures again in a triple-zeta basis on every atom moved 21 smaller cases' barriers by 1.2 kJ/mol (1.4%) on average, and by at most 4. The forces leave out the grid's response. Adding it, on a finer grid, moved 34 structures' free energies by 0.3 kJ/mol on average (0.4% of a typical barrier), and by at most 3.", "separate_reactants": {"about": "The zero of every level is the cluster alone at 1 mol/L, and the etchant together with its waters at 1 mol/L, each in the continuum. That leaves out the coming together of Cl⁻, H₃O⁺ and H₂O₂ from a dilute bath, whose free energy is +42 kJ/mol by ωB97M-V at 1 mol/L, from three waters round each.", "cluster": {"centre": "Si3", "centre's_charge": 1.24, "centre's_neighbours": [{"atoms": "Si3–Si4", "group": "SiH₃, which leaves", "length_ang": 2.351, "bond_order": 0.93, "charge": 0.31}, {"atoms": "Si3–O2", "group": "O(Si)", "length_ang": 1.641, "bond_order": 0.73, "charge": -1.01, "hydrogen_bonds_accepted": 0, "angle_from_the_leaving_atom": 110}, {"atoms": "Si3–O5", "group": "O(Si)", "length_ang": 1.641, "bond_order": 0.73, "charge": -1.01, "hydrogen_bonds_accepted": 0, "angle_from_the_leaving_atom": 110}, {"atoms": "Si3–H10", "group": "H", "length_ang": 1.479, "bond_order": 0.88, "charge": -0.18, "angle_from_the_leaving_atom": 114}], "highest_filled_eV": -9.711, "lowest_empty_eV": 0.897}, "etchant_with_its_waters": {"molecules": "H₂O₂ + Cl⁻ + H₃O⁺ + 2 H₂O", "highest_filled_eV": -9.955}}, "mechanism": "oxidation in one step", "lowest_path_found": [{"point": "the reactants' complex", "molecules": "Si₄H₁₀O₂ + H₂O₂ + Cl⁻ + H₃O⁺ + 2 H₂O", "free_energy_at_25_C_kJ_per_mol": {"ωB97M-V": 39.5, "PBE0-D3(BJ)": 37.4, "r²SCAN-D4": 37.9, "LC-ωPBE-D3(BJ)": 40.2, "ωB97M-V in C-PCM": 43.6}, "energy_without_thermal_terms_by_ωB97M-V_kJ_per_mol": -25.1, "centre": "Si3", "centre's_charge": 1.19, "centre's_neighbours": [{"atoms": "Si3–Si6", "group": "SiH₃, which leaves", "length_ang": 2.343, "bond_order": 0.95, "charge": 0.36}, {"atoms": "Si3–O2", "group": "O(Si)", "length_ang": 1.655, "bond_order": 0.71, "charge": -1.0, "hydrogen_bonds_accepted": 1, "angle_from_the_leaving_atom": 108}, {"atoms": "Si3–O4", "group": "O(Si)", "length_ang": 1.658, "bond_order": 0.72, "charge": -0.99, "hydrogen_bonds_accepted": 1, "angle_from_the_leaving_atom": 110}, {"atoms": "Si3–H16", "group": "H", "length_ang": 1.484, "bond_order": 0.88, "charge": -0.17, "angle_from_the_leaving_atom": 114}]}, {"point": "saddle 1", "what": "Between the two ends of its descents, Si3–O7 forms, Si6–O7 forms, Si3–Si6 breaks, O7–O8 breaks, H23 moves from O7 to O12, H27 moves from O10 to O8 and H31 moves from O12 to O8.", "unstable_mode_per_cm": "392i", "that_mode_mostly_changes": ["O7–O8", "Si6–O7", "Si3–O7"], "free_energy_at_25_C_kJ_per_mol": {"ωB97M-V": 117.2, "PBE0-D3(BJ)": 108.0, "r²SCAN-D4": 78.3, "LC-ωPBE-D3(BJ)": 131.2, "ωB97M-V in C-PCM": 121.4}, "energy_without_thermal_terms_by_ωB97M-V_kJ_per_mol": 59.5, "centre": "Si3", "centre's_charge": 1.27, "centre's_neighbours": [{"atoms": "Si3–Si6", "group": "SiH₃, which leaves", "length_ang": 2.412, "bond_order": 0.77, "charge": 0.33}, {"atoms": "Si3–O2", "group": "O(Si)", "length_ang": 1.688, "bond_order": 0.66, "charge": -0.99, "hydrogen_bonds_accepted": 1, "angle_from_the_leaving_atom": 115}, {"atoms": "Si3–O4", "group": "O(Si)", "length_ang": 1.721, "bond_order": 0.56, "charge": -1.03, "hydrogen_bonds_accepted": 0, "angle_from_the_leaving_atom": 87}, {"atoms": "Si3–O7", "group": "O(O)", "length_ang": 1.856, "bond_order": 0.47, "charge": -0.49, "hydrogen_bonds_accepted": 1, "angle_from_the_leaving_atom": 76}, {"atoms": "Si3–H16", "group": "H", "length_ang": 1.483, "bond_order": 0.84, "charge": -0.21, "angle_from_the_leaving_atom": 131}], "other_changing_bonds": [{"atoms": "Si6–O7", "length_ang": 2.663, "bond_order": 0.12}, {"atoms": "O7–O8", "length_ang": 1.585, "bond_order": 0.82}, {"atoms": "O7–H23", "length_ang": 1.525, "bond_order": 0.18}, {"atoms": "O8–H27", "length_ang": 1.059, "bond_order": 0.59}, {"atoms": "O10–H27", "length_ang": 1.451, "bond_order": 0.24}, {"atoms": "O12–H23", "length_ang": 1.036, "bond_order": 0.64}]}, {"point": "the products' complex", "molecules": "Si₄H₁₀O₃ + H₃O⁺ + Cl⁻ + 3 H₂O", "free_energy_at_25_C_kJ_per_mol": {"ωB97M-V": -524.5, "PBE0-D3(BJ)": -501.1, "r²SCAN-D4": -513.9, "LC-ωPBE-D3(BJ)": -514.3, "ωB97M-V in C-PCM": -526.8}, "energy_without_thermal_terms_by_ωB97M-V_kJ_per_mol": -592.6, "centre": "Si3", "centre's_charge": 1.68, "centre's_neighbours": [{"atoms": "Si3–Si6", "group": "SiH₃(O), which leaves", "length_ang": 3.099, "bond_order": 0, "charge": 1.02}, {"atoms": "Si3–O2", "group": "O(Si)", "length_ang": 1.623, "bond_order": 0.75, "charge": -1.01, "hydrogen_bonds_accepted": 0}, {"atoms": "Si3–O4", "group": "O(Si)", "length_ang": 1.637, "bond_order": 0.72, "charge": -1.0, "hydrogen_bonds_accepted": 1}, {"atoms": "Si3–O7", "group": "O(Si)", "length_ang": 1.637, "bond_order": 0.71, "charge": -1.0, "hydrogen_bonds_accepted": 1}, {"atoms": "Si3–H16", "group": "H", "length_ang": 1.463, "bond_order": 0.85, "charge": -0.19}]}], "barrier": {"at_25_C_kJ_per_mol": {"ωB97M-V": 117.2, "PBE0-D3(BJ)": 108.0, "r²SCAN-D4": 78.3, "LC-ωPBE-D3(BJ)": 131.2, "ωB97M-V in C-PCM": 121.4}, "range_over_the_methods_kJ_per_mol": 52.9, "that_range_as_percent_of_ωB97M-V's_barrier": 45, "by_ωB97M-V_it_runs": "from the separate reactants to saddle 1", "its_parts_by_ωB97M-V_kJ_per_mol": {"energy_in_a_vacuum": 68.4, "the_continuum": -8.9, "zero_point_energy": -1.3, "thermal_enthalpy": -2.2, "minus_T_times_entropy": 61.3}, "the_same_rise_by_the_structures'_B3LYP-D4_kJ_per_mol": 107.6}, "rates": [{"celsius": 25, "barrier_by_ωB97M-V_kJ_per_mol": 117.2, "log10_of_the_rate_per_second_with_1_mol_per_L_of_etchant_with_its_parts_together": {"ωB97M-V": -7.7, "PBE0-D3(BJ)": -6.1, "r²SCAN-D4": -0.9, "LC-ωPBE-D3(BJ)": -10.2, "ωB97M-V in C-PCM": -8.5}}, {"celsius": 80, "barrier_by_ωB97M-V_kJ_per_mol": 128.5, "log10_of_the_rate_per_second_with_1_mol_per_L_of_etchant_with_its_parts_together": {"ωB97M-V": -6.1, "PBE0-D3(BJ)": -4.8, "r²SCAN-D4": -0.4, "LC-ωPBE-D3(BJ)": -8.2, "ωB97M-V in C-PCM": -6.8}}], "another_path": {"mechanism": "oxidation in several steps", "points": ["the reactants' complex", {"point": "saddle 2", "what": "Between the two ends of its descents, Si3–O7 forms and H30 moves from O7 to O12.", "unstable_mode_per_cm": "430i", "that_mode_mostly_changes": ["O7–H30", "O12–H30"], "free_energy_at_25_C_kJ_per_mol": {"ωB97M-V": 79.1, "PBE0-D3(BJ)": 77.7, "r²SCAN-D4": 68.3, "LC-ωPBE-D3(BJ)": 80.0, "ωB97M-V in C-PCM": 81.6}, "energy_without_thermal_terms_by_ωB97M-V_kJ_per_mol": 23.3, "note": "By ωB97M-V, with the thermal terms, it lies under a neighbouring minimum, and so is no barrier from that side.", "centre": "Si3", "centre's_charge": 1.18, "centre's_neighbours": [{"atoms": "Si3–Si6", "group": "SiH₃, which leaves", "length_ang": 2.351, "bond_order": 0.91, "charge": 0.33}, {"atoms": "Si3–O2", "group": "O(Si)", "length_ang": 1.704, "bond_order": 0.64, "charge": -0.97, "hydrogen_bonds_accepted": 1, "angle_from_the_leaving_atom": 118}, {"atoms": "Si3–O4", "group": "O(Si)", "length_ang": 1.714, "bond_order": 0.59, "charge": -1.03, "hydrogen_bonds_accepted": 0, "angle_from_the_leaving_atom": 94}, {"atoms": "Si3–O7", "group": "O(O)", "length_ang": 2.076, "bond_order": 0.32, "charge": -0.45, "hydrogen_bonds_accepted": 1, "angle_from_the_leaving_atom": 82}, {"atoms": "Si3–H16", "group": "H", "length_ang": 1.483, "bond_order": 0.86, "charge": -0.2, "angle_from_the_leaving_atom": 126}], "other_changing_bonds": [{"atoms": "O7–H30", "length_ang": 1.269, "bond_order": 0.37}, {"atoms": "O12–H30", "length_ang": 1.161, "bond_order": 0.47}], "other_imaginary_modes_counted_as_real_per_cm": ["9i"]}, {"point": "intermediate 1", "what": "an adduct", "molecules": "Si₄H₁₁O₄⁻ + Cl⁻ + 2 H₃O⁺ + H₂O", "free_energy_at_25_C_kJ_per_mol": {"ωB97M-V": 86.8, "PBE0-D3(BJ)": 85.7, "r²SCAN-D4": 74.3, "LC-ωPBE-D3(BJ)": 91.4, "ωB97M-V in C-PCM": 100.4}, "energy_without_thermal_terms_by_ωB97M-V_kJ_per_mol": 16.4, "centre": "Si3", "centre's_charge": 1.21, "centre's_neighbours": [{"atoms": "Si3–Si6", "group": "SiH₃, which leaves", "length_ang": 2.36, "bond_order": 0.89, "charge": 0.31}, {"atoms": "Si3–O2", "group": "O(Si)", "length_ang": 1.702, "bond_order": 0.65, "charge": -0.99, "hydrogen_bonds_accepted": 1, "angle_from_the_leaving_atom": 118}, {"atoms": "Si3–O4", "group": "O(Si)", "length_ang": 1.751, "bond_order": 0.54, "charge": -1.03, "hydrogen_bonds_accepted": 0, "angle_from_the_leaving_atom": 90}, {"atoms": "Si3–O7", "group": "O(O)", "length_ang": 1.916, "bond_order": 0.41, "charge": -0.48, "hydrogen_bonds_accepted": 1, "angle_from_the_leaving_atom": 86}, {"atoms": "Si3–H16", "group": "H", "length_ang": 1.484, "bond_order": 0.85, "charge": -0.21, "angle_from_the_leaving_atom": 127}]}, {"point": "saddle 3", "what": "Between the two ends of its descents, Si6–O7 forms, Si3–Si6 breaks, O7–O8 breaks and H27 moves from O10 to O8.", "unstable_mode_per_cm": "533i", "that_mode_mostly_changes": ["O7–O8", "O8–H27", "Si6–O7"], "free_energy_at_25_C_kJ_per_mol": {"ωB97M-V": 121.5, "PBE0-D3(BJ)": 107.3, "r²SCAN-D4": 69.7, "LC-ωPBE-D3(BJ)": 143.7, "ωB97M-V in C-PCM": 132.9}, "energy_without_thermal_terms_by_ωB97M-V_kJ_per_mol": 53.7, "centre": "Si3", "centre's_charge": 1.33, "centre's_neighbours": [{"atoms": "Si3–Si6", "group": "SiH₃, which leaves", "length_ang": 2.451, "bond_order": 0.68, "charge": 0.33}, {"atoms": "Si3–O2", "group": "O(Si)", "length_ang": 1.695, "bond_order": 0.65, "charge": -0.99, "hydrogen_bonds_accepted": 1, "angle_from_the_leaving_atom": 120}, {"atoms": "Si3–O4", "group": "O(Si)", "length_ang": 1.724, "bond_order": 0.55, "charge": -1.03, "hydrogen_bonds_accepted": 0, "angle_from_the_leaving_atom": 85}, {"atoms": "Si3–O7", "group": "O(O)", "length_ang": 1.76, "bond_order": 0.57, "charge": -0.53, "hydrogen_bonds_accepted": 1, "angle_from_the_leaving_atom": 74}, {"atoms": "Si3–H16", "group": "H", "length_ang": 1.483, "bond_order": 0.83, "charge": -0.22, "angle_from_the_leaving_atom": 127}], "other_changing_bonds": [{"atoms": "Si6–O7", "length_ang": 2.588, "bond_order": 0.17}, {"atoms": "O7–O8", "length_ang": 1.658, "bond_order": 0.74}, {"atoms": "O8–H27", "length_ang": 1.414, "bond_order": 0.25}, {"atoms": "O10–H27", "length_ang": 1.072, "bond_order": 0.58}]}, "the products' complex"], "barrier_at_25_C_kJ_per_mol": {"ωB97M-V": 121.5, "PBE0-D3(BJ)": 107.3, "r²SCAN-D4": 74.3, "LC-ωPBE-D3(BJ)": 143.7, "ωB97M-V in C-PCM": 132.9}}, "net_reaction": {"about": "That bond's reaction with the neutral reagent, between separate molecules in the continuum with no explicit water, each at 1 mol/L but for water, which is pure. The path's own products may differ from these, as by taking up water. Against eight measured equilibria, ωB97M-V's net reactions are 28 kJ/mol (109%) too favourable for the four in which HF replaces a borate's OH, and 6 (47%) off on average for the rest.", "smiles": "OO + [SiH3]O[SiH]([SiH3])O[SiH3] >> O + [SiH3]O[SiH](O[SiH3])O[SiH3]", "free_energy_at_25_C_kJ_per_mol": {"ωB97M-V": -552.4, "PBE0-D3(BJ)": -525.6, "r²SCAN-D4": -540.8, "LC-ωPBE-D3(BJ)": -540.3, "CCSD(T)": -562.0, "ωB97M-V in C-PCM": -553.8}, "energy_without_thermal_terms_by_ωB97M-V_kJ_per_mol": -570.7}, "other_saddles_or_held_points": {"about": "These are the structures' own B3LYP-D4 energies, with no thermal terms, above the reactants' complex. None is on the paths above.", "list": [{"between": ["the reactants' complex", "an adduct"], "is_a_saddle": true, "energy_kJ_per_mol": 56.3, "changing_bonds_ang": ["O–H 1.07", "Si–O 1.94", "O–H 1.14", "O–H 1.28", "O–H 1.41"]}, {"between": ["the products' complex", "a side reaction's product"], "is_a_saddle": true, "energy_kJ_per_mol": 86.0, "changing_bonds_ang": ["O–Si 1.92", "O–H 1.04", "Si–Si 2.45", "Si–O 2.46", "O–O 1.70", "O–H 1.38", "Cl–H 1.84", "O–H 1.47", "O–H 1.09", "O–H 1.05"]}]}, "starts_in_the_search": 8109, "series": ["SiH–SiH₃, with SiH₃ or OSiH₃ on the centre, in which what changes is the number of OSiH₃ groups on the centre", "SiH(OSiH₃)₂–SiH₃ with each etchant"], "structures_ang": {"the separate cluster": ["Si -0.130 -2.521 0.706", "O -0.187 -1.541 -0.617", "Si -0.222 -0.019 -1.230", "Si -2.047 1.151 -0.322", "O 1.175 0.759 -0.861", "Si 2.127 1.476 0.278", "H 1.213 -2.439 1.330", "H -1.158 -2.097 1.688", "H -0.397 -3.907 0.261", "H -0.267 -0.149 -2.703", "H -3.322 0.463 -0.657", "H -2.097 2.537 -0.858", "H -1.918 1.218 1.158", "H 3.106 2.340 -0.419", "H 1.288 2.294 1.187", "H 2.836 0.436 1.060"], "the reactants' complex": ["Si 2.474 -2.627 -1.139", "O 1.029 -1.821 -0.939", "Si -0.100 -1.011 -1.837", "O 0.031 0.603 -1.480", "Si 1.184 1.786 -1.749", "Si -2.225 -1.807 -1.252", "O -0.327 2.340 3.043", "O -0.794 3.280 2.057", "Cl 2.377 1.427 2.076", "O 0.671 -1.126 1.820", "O -1.470 0.060 2.335", "O -1.969 1.498 0.234", "H 2.947 -2.426 -2.528", "H 3.442 -2.067 -0.170", "H 2.255 -4.066 -0.870", "H 0.248 -1.196 -3.267", "H 1.082 2.223 -3.162", "H 0.879 2.907 -0.840", "H 2.529 1.225 -1.498", "H -3.285 -0.942 -1.828", "H -2.362 -3.181 -1.802", "H -2.367 -1.857 0.224", "H 0.604 2.111 2.731", "H -1.225 2.708 1.375", "H 1.303 -0.361 1.884", "H 0.739 -1.430 0.893", "H -0.607 -0.503 2.087", "H -1.805 0.462 1.469", "H -1.104 0.872 2.804", "H -2.821 1.663 -0.198", "H -1.332 1.258 -0.474"], "saddle 1": ["Si -1.636 -2.424 1.912", "O -1.209 -1.108 0.989", "Si 0.174 -0.920 0.039", "O 0.865 -2.440 0.456", "Si 1.561 -3.778 -0.169", "Si 2.049 0.111 1.152", "O -0.081 0.897 -0.240", "O -1.350 1.398 -1.048", "Cl 1.853 4.626 -1.749", "O -1.098 3.890 -1.163", "O -3.010 0.908 0.777", "O 1.674 1.743 -1.902", "H -0.675 -2.648 3.016", "H -1.763 -3.651 1.092", "H -2.962 -2.084 2.483", "H -0.075 -1.207 -1.395", "H 3.041 -3.647 -0.169", "H 1.109 -4.008 -1.567", "H 1.187 -4.952 0.660", "H 2.228 1.585 1.192", "H 3.284 -0.474 0.562", "H 1.933 -0.367 2.558", "H 0.953 1.421 -1.231", "H -2.113 1.256 -0.345", "H -0.167 4.191 -1.324", "H -1.350 4.279 -0.310", "H -1.201 2.445 -1.092", "H -3.868 0.581 0.460", "H -2.491 0.105 1.021", "H 1.747 2.785 -1.865", "H 1.388 1.489 -2.799"], "the products' complex": ["Si 2.297 -3.161 1.454", "O 0.818 -2.433 1.573", "Si -0.123 -1.141 1.292", "O -1.117 -1.485 0.037", "Si -1.262 -2.660 -1.136", "Si 1.655 1.383 1.558", "O 0.806 0.133 0.852", "O -1.135 1.871 -2.187", "Cl -1.912 2.674 1.769", "O -0.686 3.955 -0.758", "O -2.761 0.808 -0.537", "O 1.023 0.464 -1.987", "H 2.304 -4.042 0.263", "H 2.515 -3.961 2.679", "H 3.348 -2.126 1.323", "H -0.917 -0.823 2.479", "H -2.338 -2.216 -2.047", "H -1.613 -3.950 -0.502", "H 0.020 -2.786 -1.867", "H 3.089 1.008 1.551", "H 1.198 1.575 2.951", "H 1.457 2.598 0.744", "H 1.016 0.206 -1.043", "H -1.828 1.400 -1.573", "H 0.265 4.082 -0.603", "H -1.043 3.621 0.108", "H -0.905 2.739 -1.683", "H -2.579 1.388 0.250", "H -2.342 -0.045 -0.309", "H 1.045 -0.369 -2.485", "H -0.293 1.293 -2.167"], "saddle 2": ["Si 0.082 -1.212 -2.048", "O -0.157 0.003 -0.925", "Si -1.182 -0.057 0.435", "O -2.171 -1.335 -0.135", "Si -3.681 -1.661 -0.668", "Si -0.451 -1.252 2.322", "O -0.044 1.450 1.297", "O -0.286 2.815 0.854", "Cl 3.473 2.747 -1.233", "O 0.573 2.410 -1.545", "O 2.723 -1.321 0.534", "O 2.370 1.205 1.173", "H 1.266 -0.790 -2.831", "H 0.350 -2.502 -1.379", "H -1.084 -1.336 -2.951", "H -2.202 1.020 0.435", "H -3.605 -2.548 -1.856", "H -4.464 -2.350 0.390", "H -4.391 -0.409 -1.044", "H 0.749 -0.722 3.020", "H -0.182 -2.665 1.944", "H -1.573 -1.260 3.304", "H 2.542 0.239 0.941", "H -1.244 2.924 1.006", "H 0.370 1.423 -1.406", "H 1.593 2.531 -1.501", "H 0.202 2.809 -0.691", "H 3.243 -1.413 -0.281", "H 3.214 -1.827 1.200", "H 1.218 1.347 1.218", "H 2.748 1.738 0.418"], "intermediate 1": ["Si -1.332 -1.378 -2.060", "O -0.519 -0.513 -0.895", "Si -1.095 -0.133 0.660", "O -2.331 -1.372 0.611", "Si -3.920 -1.582 0.898", "Si -0.110 -1.214 2.511", "O 0.281 1.185 0.873", "O 0.111 2.311 -0.033", "Cl 4.242 3.107 0.008", "O 2.022 2.243 -1.777", "O 2.124 -0.308 -1.485", "O 2.708 0.667 0.891", "H -0.536 -1.200 -3.300", "H -1.397 -2.823 -1.746", "H -2.695 -0.843 -2.282", "H -2.052 1.001 0.702", "H -4.657 -0.290 0.837", "H -4.493 -2.501 -0.120", "H -4.143 -2.179 2.242", "H 1.111 -0.614 3.116", "H 0.231 -2.613 2.122", "H -1.134 -1.301 3.591", "H 2.749 0.123 0.053", "H 0.120 3.075 0.572", "H 2.148 1.231 -1.837", "H 2.832 2.601 -1.273", "H 1.242 2.345 -1.125", "H 1.164 -0.466 -1.284", "H 2.415 -0.993 -2.106", "H 1.663 0.936 0.929", "H 3.250 1.499 0.703"], "saddle 3": ["Si -1.477 -1.214 -2.230", "O -0.636 -0.368 -1.068", "Si -1.157 -0.036 0.510", "O -2.283 -1.341 0.569", "Si -3.811 -1.724 1.006", "Si -0.091 -1.127 2.428", "O 0.186 1.000 0.980", "O 0.259 2.450 0.180", "Cl 4.432 2.687 0.388", "O 2.093 2.456 -1.498", "O 2.000 -0.162 -1.691", "O 2.674 0.305 0.744", "H -0.765 -0.954 -3.504", "H -1.468 -2.670 -1.963", "H -2.872 -0.727 -2.335", "H -2.154 1.063 0.540", "H -4.400 -2.618 -0.022", "H -3.815 -2.430 2.312", "H -4.653 -0.504 1.123", "H 1.126 -0.604 3.100", "H 0.196 -2.527 2.009", "H -1.176 -1.161 3.449", "H 2.596 -0.034 -0.211", "H 0.489 3.018 0.936", "H 2.139 1.495 -1.789", "H 2.937 2.623 -0.969", "H 1.304 2.468 -0.772", "H 1.032 -0.297 -1.512", "H 2.276 -0.815 -2.352", "H 1.722 0.634 0.932", "H 3.295 1.112 0.711"]}, "run_times": ["search by a learned potential (OrbMol-v2) plus a model of solvation (31 atoms): 1,179 s on 32 vCPUs (AMD EPYC).", "convergence of saddles, with the descents to their ends, by B3LYP-D4 in C-PCM water, in PySCF, 11 runs (31 atoms): 113 to 2,612 s each on 16 vCPUs (AMD EPYC, Intel Xeon).", "relaxation of the lowest candidates by B3LYP-D4 in C-PCM water, in PySCF, 3 runs (31 atoms): 651 to 810 s each on 16 vCPUs (AMD EPYC, Intel Xeon).", "vibrations by B3LYP-D4 in C-PCM water, in PySCF, 6 runs (31 atoms): 795 to 1,526 s each on 32 vCPUs (AMD EPYC).", "search by a learned potential (OrbMol-v2) plus a model of solvation, 3 runs (15 to 17 atoms): 148 to 351 s each on 16 vCPUs (AMD EPYC).", "relaxation of the lowest candidates by B3LYP-D4 in C-PCM water, in PySCF, 4 runs (3 to 16 atoms): 17 to 212 s each on 4 vCPUs (AMD EPYC).", "vibrations by B3LYP-D4 in C-PCM water, in PySCF, 2 runs (16 to 17 atoms): 169 to 191 s each on 16 vCPUs (AMD EPYC).", "vibrations by B3LYP-D4 in C-PCM water, in PySCF, 3 runs (3 to 15 atoms): 7 to 344 s each on 4 vCPUs (AMD EPYC).", "search by a learned potential (OrbMol-v2) plus a model of solvation, 2 runs (3 to 4 atoms): 10 to 60 s each on 4 vCPUs (AMD EPYC).", "relaxation of the lowest candidates by B3LYP-D4 in C-PCM water, in PySCF (17 atoms): 175 s on 8 vCPUs (AMD EPYC).", "def2-TZVPD single points in PySCF, in four functionals in SMD water, and in ωB97M-V also in C-PCM and a vacuum, 6 runs (31 atoms): 883 to 1,076 s each on 8 vCPUs (AMD EPYC, Intel Xeon).", "def2-TZVPD single points in PySCF, in four functionals in SMD water, and in ωB97M-V also in C-PCM and a vacuum, 5 runs (3 to 17 atoms): 18 to 277 s each on 4 vCPUs (AMD EPYC)."]}